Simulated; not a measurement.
{"formula": "Rb2LiRhF6", "space_group": "Fm-3m", "property": "effective masses", "method": {"name": "r²SCAN without spin–orbit coupling or phonons, as the bare bands' conductivity masses, averaged over each edge's carriers at 300 K", "program": "The DFT code and BoltzTraP2 26.3.1"}, "notes": ["The distance to the next band is the least at one k-point, among the states within 0.1 eV of the edge.", "The remaining notes are on the crystal's structure and ground state.", "In our tests on compounds of Rh, Ir, Pd, Pt or Au with oxygen or a halogen, the gap in r²SCAN was typically 30 to 50% narrower than HSE06's, which may itself be too wide."], "caution": "Some of these results are doubtful; see the notes after them.", "values": {"electron_mass_mₑ": 3.4, "electron_density_of_states_mass_mₑ": 6.3, "effective_density_of_conduction_states_at_300_K_per_cm3": 3.9e+20, "conduction_bottom_at": "X", "distance_to_the_next_conduction_band_eV": 0.26, "hole_mass_mₑ": 9.2, "hole_density_of_states_mass_mₑ": 28, "effective_density_of_valence_states_at_300_K_per_cm3": 3.8e+21, "valence_top_at": "X", "distance_to_the_next_valence_band_eV": 0.0}, "structure": {"cell": {"a": 8.216}, "sites": [["Rb", "8c", 0.25, 0.25, 0.25], ["Li", "4a", 0, 0, 0], ["Rh", "4b", 0.5, 0.5, 0.5], ["F", "24e", 0.2569, 0, 0]], "relaxed_in": "r²SCAN", "starting_structure": "a calculated one from the Materials Project"}, "ground_state": {"method": "r²SCAN", "program": "dft", "energy_above_hull_meV_per_atom": 0, "magnetic_order": "none"}, "notes_on_the_results": {"notes": ["Two bands meet at the valence top, to within 5 meV.", "The gap of these bands, 2.51 eV, is well under HSE06's with spin–orbit coupling, 4.29, but HSE06 can overstate the gaps of such compounds, so either may be the nearer."], "on_the_method": {"known_error": "We have no test on bands as narrow as its electrons' and holes', whose masses depend strongly on the functional, and whose real carriers often hop as small polarons."}}, "run_times": {"this_property": ["r²SCAN single point with band energies, 4 runs (10 atoms, 4×4×4 k-mesh): from 5 s (bands at 20 k-points) to 9 s (bands at 99 k-points) on 4 vCPUs (AMD EPYC), summing to 24 s.", "r²SCAN single point with band energies, 2 runs (10 atoms, 4×4×4 k-mesh, bands at 320 k-points): 6 to 7 s each on 16 vCPUs (AMD EPYC).", "BoltzTraP2, band interpolation and Boltzmann transport (10 atoms, 5 bands, 115 irreducible k-points): 7 s on 4 vCPUs (AMD EPYC).", "Together these used 5.5 vCPU-minutes."]}}